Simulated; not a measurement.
{"property": "migration barrier, by several methods", "host": "GeO2", "host_structure": "α-quartz", "defect": "interstitial Na", "charge": 1, "unpaired_electrons": 0, "definition": "The highest point of the lowest path that was found on which the guest can travel without end in at least one direction, counted from the defect's lowest form (a form is a relaxed local minimum), at a fixed charge and spin. As for diffusion in equilibrium, the path needn't pass through that form, though a guest that starts there has to get out of it first. The guest may take a host atom's site while that atom stays beside it (within 3.3 Å for the lowest form, unless the path has a lower one, and about 4.7 Å on the way, or 0.3 Å more in the larger cell). It leaves out the energy to form the defect, and any trapping at others. That path is r²SCAN's, for travel along [0 0 1]. Only this charge was tried. It needn't be the stable one at a given Fermi level.", "in_every_method": "The structures are r²SCAN's, in fixed supercells on the host's r²SCAN lattice, and the other methods' values are at those. A method shares the doubts of those that it builds on. There is no zero-point, thermal or spin–orbit term, and the two functionals have no added dispersion term. The values are for supercells with no spin polarisation, and a state with opposite moments on two parts of the defect can be lower. A charged cell has a uniform background, and no correction, which would nearly cancel in a barrier.", "check_against_measurements": "The only measured barriers of interstitials in oxides were of H, Li and He in TiO₂, SnO₂ and In₂O₃. The methods agreed far better with each other than with those. The search can miss a lower form or path, which no later method would mend, and a measured barrier can include trapping or be along a harder direction.", "methods": [{"method": "r²SCAN", "program": "dft", "how": "Plane-wave PAW DFT, on the host's r²SCAN lattice, with the supercell fixed and all atoms free. Forms were relaxed from many starts and joined by climbing-image elastic bands, in r²SCAN at 420 eV, in 72 sites with one mean-value k-point. The search then went on from its low forms and hops in 243 sites with the Γ point. In all it took 73 relaxations and 39 bands in r²SCAN. r²SCAN's barrier is from single points on the deciding structures, at 520 eV with one mean-value k-point. Those runs were made earlier, and aren't among the times below.", "known_error": "It missed 5 measured barriers in oxides by 0.42 eV on average (at worst 1.16 too low).", "doubts": ["Some of these results are doubtful; see the notes after them."], "barrier_eV": 0.09, "notes_on_the_results": {"doubts": ["1 of the search's elastic bands or relaxations gave no result, which could hide a lower path."]}}, {"method": "HSE06", "program": "dft", "how": "r²SCAN's value, plus the change from r²SCAN to HSE06 in self-consistent single points, in 72 sites at 520 eV with one mean-value k-point.", "known_error": "It missed 5 measured barriers in oxides by 0.44 eV on average (at worst 1.17 too low).", "barrier_eV": 0.08}, {"method": "RPA+ on r²SCAN's orbitals", "program": "dft", "how": "r²SCAN's value, plus the change from r²SCAN to exact exchange with random-phase correlation and a local short-range correction, evaluated once on r²SCAN's orbitals. That is for the whole cell of 72 sites at 500 eV, without the cores' correlation, at the one k-point (½, ½, 0).", "known_error": "It missed 5 measured barriers in oxides by 0.47 eV on average (at worst 1.16 too low). Another k-point moved its change by up to 0.24 eV in a test with a small gap, and by 0.03 or less in four others.", "barrier_eV": 0.09, "each_run_with_its_scf": ["18.0 minutes on 32 vCPUs, with 20 GiB", "14.2 minutes on 32 vCPUs, with 20 GiB"]}, {"method": "RPA+ on HSE06's orbitals", "program": "dft", "how": "HSE06's value, plus the change from HSE06 to exact exchange with random-phase correlation and a local short-range correction, evaluated once on HSE06's orbitals. That is for the whole cell of 72 sites at 500 eV, without the cores' correlation, at the one k-point (½, ½, 0).", "known_error": "It missed 5 measured barriers in oxides by 0.47 eV on average (at worst 1.16 too low). Other k-points moved its change by up to 0.05 eV in five hops in Si and Ge.", "barrier_eV": 0.09, "each_run_with_its_scf": ["17.8 minutes on 32 vCPUs, with 24 GiB", "16.3 minutes on 32 vCPUs, with 24 GiB"]}, {"method": "CCSD(T) embedded in RPA+", "program": "dft", "how": "The value in RPA+ on HSE06's orbitals, plus the change when coupled cluster with singles, doubles and perturbative triples replaces it for 56 electrons on and around 1 Na and 6 O, in the same cell and at the same k-point. It keeps about 8 to 11 virtual natural orbitals for each occupied one, with an MP2 correction for more. The rest of the crystal stays in RPA+.", "known_error": "It missed 5 measured barriers in oxides by 0.46 eV on average (at worst 1.13 too low). A larger region or more virtual orbitals moved it by up to 0.03 eV in five simple closed-shell hops.", "barrier_eV": 0.09, "each_run_with_its_scf_and_rpa": ["49.4 minutes on 32 vCPUs, with 32 GiB", "41.5 minutes on 32 vCPUs, with 32 GiB"]}], "warnings_in_those_runs": {"correlation_precision": "With these settings, the correlated method runs partly below double precision."}, "structures": {"about": "r²SCAN's places in the smaller cell, in Å, of the atoms near the change, at the minimum and then at the saddle, where like atoms are paired by nearness. The saddle needn't lie beside the minimum, so the arrows needn't show a single hop, and an atom's periodic image may be nearer to the guest than the place that is shown. A star marks CCSD(T)'s region.", "unit_cell_ang": [[4.986, 0.0, 0.0], [-2.493, 4.318, 0.0], [0.0, 0.0, 5.677]], "supercell_ang": [[9.973, 0.0, 0.0], [-4.986, 8.637, 0.0], [0.0, 0.0, 11.354]], "atoms": ["Na* 0.00 0.00 0.00 → 0.67 -0.87 -0.94", "O* -1.38 -1.61 -0.40 → -1.26 -1.69 -0.42", "O* 2.09 0.39 0.40 → 1.94 0.40 0.38", "O* 1.01 -2.70 -1.43 → 0.94 -2.96 -1.46", "O* 1.13 0.68 -2.18 → 1.14 0.86 -2.27", "O* -0.54 1.85 1.39 → -0.61 1.93 1.39", "O* -1.33 1.39 -1.39 → -1.34 1.55 -1.45", "O -1.15 -0.64 2.19 → -1.08 -0.66 2.24", "Ge -0.62 -3.10 -0.96 → -0.72 -3.29 -0.94", "Ge 2.17 1.48 -0.99 → 2.09 1.58 -0.94", "Ge -2.36 -1.14 0.99 → -2.19 -1.11 0.97", "O -1.04 -0.64 -3.38 → -1.01 -0.58 -3.32", "O 1.83 -2.23 1.44 → 1.78 -2.19 1.43", "Ge -0.47 0.92 -2.86 → -0.50 1.05 -2.89", "Ge 2.99 -1.01 0.97 → 2.93 -0.93 1.01", "Ge -0.56 0.87 2.87 → -0.49 0.89 2.80", "O 3.94 -1.46 -0.42 → 3.79 -1.41 -0.43"]}, "run_times": ["r²SCAN single point, in the DFT code, 2 runs (73 atoms): 9 s each on 16 vCPUs (AMD EPYC).", "HSE06 single point, in the DFT code, 2 runs (73 atoms): 32 to 38 s each on 16 vCPUs (AMD EPYC).", "RPA+ single point on r²SCAN's orbitals, in the DFT code, 2 runs (73 atoms): 855 to 1,083 s each on 32 vCPUs (AMD EPYC).", "RPA+ single point on HSE06's orbitals, in the DFT code, 2 runs (73 atoms): 981 to 1,069 s each on 32 vCPUs (AMD EPYC).", "CCSD(T) within RPA+ single point on HSE06's orbitals, in the DFT code, 2 runs (73 atoms): 2,493 to 2,964 s each on 32 vCPUs (AMD EPYC)."]}